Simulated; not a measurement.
{"material": "amorphous SiO₂/largely crystalline HfO₂ with an oxide layer of 75% Mo and 25% Pb", "family": "dipole layers between amorphous silica and largely crystalline hafnia", "design": {"dopant": "Mo", "codopant": "Pb", "share": 25}, "added_cations_1e14_per_cm2": {"Mo": 5.44, "Pb": 1.81}, "method": "Learned potentials made this structure. NEP89 quenched the two films, and PET-MAD relaxed them, and then, with every mass set to 25 u, melted the middle of the stack at 5000 K, held it at 3200 K for 4.5 ps, cooled it to 1400 K in 9 ps and then to 100 K, and relaxed it. r²SCAN at 500 eV (PAW, Γ point, dipole correction) then relaxed it for up to 12 steps, towards 0.12 eV/Å. Atoms tagged 0 stayed where the potentials put them, and those tagged 2 moved as one body. The undoped stacks' and crystalline oxides' values were calculated beforehand in the DFT code, with the same PAW files. A threshold shift is the vacuum step of a blank, which is the same stack with a layer of HfO₂, less this stack's.", "check_against_measurements": "This method missed its check: for six elements, differences between mean shifts were 0.32 V off, where 0.25 was allowed and predicting no change gives 0.44. That supports a large change's direction, and not its size. The other quantities are unchecked. No measured shift was compared for Mo. No measured shift was compared for Pb.", "limits": "There is no silicon channel, gate metal or fixed charge, and the layer was put at the interface by hand. The potentials have no explicit long-range electrostatics. PET-MAD's energies favour large dipoles more than r²SCAN's do, so it probably exaggerates differences between layers. The slab's free faces can set its gap. The melt's height is fixed by an assumed volume for each oxide, which the added thickness mostly repeats.", "note": "This is one small glass. Its step scatters from glass to glass by 0.6 to 1.2 V, depending on the layer, so only the mean of many is a prediction. A state's shares are as the DFT code divides it among the atoms, and another division would give other shares.", "zero_of_the_shifts": "The blank only adds HfO₂ to HfO₂, which should shift nothing, yet its vacuum step lies 0.26 ± 0.05 V from that of the stack with no layer, for an unknown cause. So the zero of these shifts is unsure by about that much, and those from the blank were mostly more negative than the measured ones.", "threshold_shift_of_all_cells_V": {"mean": -0.467, "standard_error": 0.072, "cells": 124, "mean_from_the_stack_with_no_layer": -0.209}, "r2SCAN": {"vacuum_step_hafnia_less_silica_eV": -2.212, "slab_gap_eV": 2.295, "highest_filled_state_shares": {"O": 0.96, "Si": 0.02, "Hf": 0.0, "Mo": 0.01, "Pb": 0.0}, "lowest_empty_state_shares": {"O": 0.39, "Si": 0.0, "Hf": 0.03, "Mo": 0.57, "Pb": 0.0}, "threshold_shift_V": 0.712, "largest_force_left_eV_per_angstrom": 1.627, "dopants": {"Mo": {"effective_coordination_number": 3.99, "oxygen_bond_angstrom": 1.775, "share_of_its_oxygens_on_Si": 0.25, "share_of_its_oxygens_on_Hf": 0.33}, "Pb": {"effective_coordination_number": 2.18, "oxygen_bond_angstrom": 2.296, "share_of_its_oxygens_on_Si": 0.8, "share_of_its_oxygens_on_Hf": 0.0}}, "Si_O_Si_bridges": 44, "oxygens_on_one_Si": 8, "O_O_bonds": 0}, "structure_from_the_learned_potentials": {"cell_angstrom": [10.5, 10.5, 31.0], "elements": "O Si O O O O Si O O O Si O O O Si O O Si O Si O Si O O O Si O Si Si O Si Si O O O O Si O O O O O Si O O O O O Si Si Si Si O O O O O O O O Si O O Si Si Si O O Si O Si O O Hf O Hf Hf Hf Hf O Hf O Hf Hf O O Hf O Hf O Hf O Hf O O Hf O O O Hf O Hf O O O O O O O O O O Hf O O O O O O O O O O O Hf Hf Hf O Hf O O Hf O O O O Hf O Hf O Hf O O O O Mo O O O Mo O O O O Pb Mo O O O O Mo O Mo Pb O O Mo O O O O O", "tags": "0101000010011010010001010111010000100011110111101101010110111110100100111122112212211212121122221111122122211221212221111222122111121211122221211111111111111111111111111111", "positions_angstrom": [[2.121, 7.28, 5.457], [6.292, 8.569, 10.198], [10.264, 1.556, 8.192], [7.267, 5.624, 17.953], [2.691, 8.242, 7.946], [8.355, 8.876, 7.011], [4.831, 10.38, 6.34], [0.05, 10.174, 6.231], [3.834, 2.77, 11.881], [6.27, 8.581, 8.579], [0.687, 0.964, 6.968], [2.328, 9.61, 11.691], [1.624, 2.803, 10.136], [10.127, 7.461, 5.828], [1.23, 8.448, 11.502], [0.096, 8.623, 8.244], [5.405, 4.219, 6.606], [5.125, 5.91, 10.36], [1.073, 3.748, 7.796], [0.381, 2.865, 8.951], [3.674, 9.359, 5.762], [8.1, 3.62, 12.673], [3.021, 3.514, 5.933], [7.59, 9.14, 11.043], [0.8, 4.905, 5.473], [5.062, 5.794, 14.179], [5.015, 4.241, 13.766], [5.219, 3.511, 12.325], [0.868, 6.426, 6.04], [3.676, 6.46, 10.847], [1.425, 3.586, 6.221], [3.498, 0.993, 8.563], [4.831, 1.484, 5.866], [4.603, 10.494, 7.933], [10.219, 8.989, 11.646], [6.742, 6.724, 6.849], [9.913, 8.779, 6.781], [4.023, 2.496, 8.165], [3.464, 0.78, 10.145], [2.222, 4.746, 12.083], [0.585, 0.588, 14.119], [0.041, 6.76, 18.161], [6.857, 8.356, 7.093], [6.195, 7.048, 10.719], [1.601, 7.257, 12.539], [8.771, 5.335, 8.259], [5.48, 4.61, 11.202], [1.055, 6.288, 7.659], [2.803, 6.23, 12.209], [7.993, 6.369, 13.962], [1.317, 7.613, 8.549], [8.842, 8.137, 11.462], [0.813, 2.128, 5.818], [0.309, 0.541, 17.945], [2.126, 0.716, 7.71], [4.296, 0.27, 12.792], [1.395, 2.486, 12.76], [6.137, 9.443, 6.097], [6.665, 2.771, 12.547], [1.496, 7.731, 10.109], [3.778, 10.244, 11.342], [9.575, 3.273, 9.774], [3.803, 6.498, 13.481], [5.452, 5.758, 7.22], [0.122, 2.057, 13.71], [3.242, 7.932, 6.428], [4.287, 6.706, 6.613], [4.979, 9.303, 10.802], [4.372, 2.923, 6.622], [5.309, 5.519, 8.826], [2.248, 3.206, 11.581], [8.124, 4.748, 13.907], [4.149, 1.962, 21.678], [7.5, 5.66, 20.026], [2.468, 3.396, 23.522], [4.218, 4.811, 24.008], [4.153, 5.723, 20.272], [9.452, 3.429, 21.459], [4.218, 10.058, 24.022], [5.973, 5.923, 23.728], [5.908, 8.322, 21.411], [9.467, 3.393, 23.526], [0.718, 4.808, 24.008], [2.411, 8.285, 21.366], [4.138, 7.229, 21.747], [2.468, 0.671, 23.726], [9.476, 8.594, 21.467], [4.217, 8.684, 25.493], [0.89, 0.394, 19.964], [7.714, 3.435, 25.481], [4.185, 0.478, 20.14], [5.936, 4.343, 19.909], [9.469, 2.142, 25.11], [2.467, 8.645, 23.538], [4.215, 3.439, 25.479], [0.719, 10.056, 24.022], [2.732, 3.959, 15.889], [7.646, 4.577, 21.87], [2.501, 1.636, 19.837], [0.866, 5.633, 19.821], [0.58, 5.857, 15.702], [7.72, 4.808, 24.012], [0.718, 6.243, 25.539], [7.965, 7.326, 21.129], [4.219, 1.0, 25.538], [5.965, 3.398, 23.524], [5.966, 8.646, 23.538], [4.23, 4.471, 21.888], [9.409, 4.787, 19.935], [0.719, 0.998, 25.54], [0.721, 3.437, 25.479], [0.452, 7.264, 21.124], [2.469, 7.39, 25.117], [0.65, 8.464, 15.937], [7.724, 6.242, 25.542], [9.468, 0.665, 23.73], [5.97, 0.671, 23.728], [2.453, 9.61, 19.868], [0.729, 4.545, 21.842], [5.865, 1.636, 19.946], [0.777, 9.791, 21.851], [9.47, 5.921, 23.724], [9.466, 8.642, 23.537], [4.218, 6.244, 25.537], [5.907, 3.053, 21.421], [7.717, 10.056, 24.024], [5.969, 2.146, 25.109], [5.143, 5.884, 15.783], [2.4, 3.03, 21.387], [0.409, 2.046, 21.111], [5.838, 6.862, 20.005], [2.469, 2.147, 25.108], [7.652, 9.774, 21.917], [2.467, 5.923, 23.723], [2.467, 4.386, 19.979], [7.908, 2.074, 21.329], [7.5, 0.451, 20.18], [7.719, 0.997, 25.543], [9.47, 7.389, 25.117], [0.719, 8.684, 25.493], [5.97, 7.392, 25.119], [4.221, 9.738, 21.823], [7.714, 8.683, 25.495], [8.631, 7.404, 12.91], [0.482, 5.413, 10.011], [4.967, 9.496, 16.953], [0.781, 4.207, 17.918], [4.151, 9.478, 15.299], [0.186, 3.011, 15.105], [10.039, 7.371, 16.551], [4.278, 0.264, 18.018], [9.016, 0.666, 15.724], [5.855, 3.37, 16.912], [2.512, 6.876, 19.843], [5.989, 9.622, 13.853], [5.676, 4.995, 17.305], [8.257, 4.598, 11.426], [8.921, 7.051, 10.326], [4.205, 5.246, 18.222], [9.424, 9.985, 19.976], [9.296, 5.187, 9.87], [8.956, 8.756, 17.354], [9.174, 0.092, 17.29], [2.775, 0.928, 14.53], [6.382, 6.695, 13.794], [8.607, 6.833, 15.413], [1.078, 4.208, 16.192], [9.224, 2.485, 13.008], [5.971, 9.624, 19.893], [6.617, 9.816, 16.395], [4.844, 7.961, 17.669], [8.027, 1.038, 18.278]]}, "structure_after_r2SCAN": {"cell_angstrom": [10.5, 10.5, 31.0], "elements": "O Si O O O O Si O O O Si O O O Si O O Si O Si O Si O O O Si O Si Si O Si Si O O O O Si O O O O O Si O O O O O Si Si Si Si O O O O O O O O Si O O Si Si Si O O Si O Si O O Hf O Hf Hf Hf Hf O Hf O Hf Hf O O Hf O Hf O Hf O Hf O O Hf O O O Hf O Hf O O O O O O O O O O Hf O O O O O O O O O O O Hf Hf Hf O Hf O O Hf O O O O Hf O Hf O Hf O O O O Mo O O O Mo O O O O Pb Mo O O O O Mo O Mo Pb O O Mo O O O O O", "tags": "0101000010011010010001010111010000100011110111101101010110111110100100111122112212211212121122221111122122211221212221111222122111121211122221211111111111111111111111111111", "positions_angstrom": [[2.121, 7.28, 5.457], [6.024, 8.504, 10.177], [10.264, 1.556, 8.192], [6.201, 5.252, 17.976], [2.691, 8.242, 7.946], [8.355, 8.876, 7.011], [4.831, 10.38, 6.34], [0.05, 10.174, 6.231], [3.55, 2.634, 11.995], [6.27, 8.581, 8.579], [0.687, 0.964, 6.968], [2.052, 9.652, 11.928], [1.467, 2.708, 10.217], [10.127, 7.461, 5.828], [1.0, 8.432, 11.452], [0.096, 8.623, 8.244], [5.405, 4.219, 6.606], [4.845, 5.826, 10.325], [1.073, 3.748, 7.796], [0.381, 2.865, 8.951], [3.674, 9.359, 5.762], [7.755, 3.609, 12.307], [3.021, 3.514, 5.933], [7.251, 9.116, 11.118], [0.8, 4.905, 5.473], [4.683, 5.742, 14.11], [4.802, 4.177, 13.746], [4.927, 3.425, 12.316], [0.868, 6.426, 6.04], [3.292, 6.185, 10.65], [1.425, 3.586, 6.221], [3.498, 0.993, 8.563], [4.831, 1.484, 5.866], [4.603, 10.494, 7.933], [9.949, 8.858, 11.556], [6.742, 6.724, 6.849], [9.913, 8.779, 6.781], [4.023, 2.496, 8.165], [3.277, 0.727, 10.145], [1.857, 4.592, 12.138], [-0.405, 0.46, 13.911], [-0.851, 6.466, 18.155], [6.857, 8.356, 7.093], [5.8, 7.023, 10.799], [1.291, 7.144, 12.406], [8.791, 5.442, 8.078], [5.116, 4.516, 11.184], [1.055, 6.288, 7.659], [2.463, 6.072, 12.05], [7.642, 6.265, 13.861], [1.317, 7.613, 8.549], [8.513, 8.084, 11.416], [0.813, 2.128, 5.818], [-0.638, 0.156, 17.97], [2.126, 0.716, 7.71], [4.205, 0.113, 12.758], [1.118, 2.217, 12.866], [6.137, 9.443, 6.097], [6.378, 2.679, 12.384], [1.594, 8.008, 10.062], [3.573, 10.166, 11.328], [9.582, 3.429, 9.665], [3.547, 6.408, 13.219], [5.452, 5.758, 7.22], [-0.401, 2.013, 13.528], [3.242, 7.932, 6.428], [4.287, 6.706, 6.613], [4.616, 9.18, 10.609], [4.372, 2.923, 6.622], [5.309, 5.519, 8.826], [1.984, 3.031, 11.719], [7.786, 4.696, 13.549], [3.05, 1.414, 21.698], [6.384, 5.117, 20.05], [1.312, 2.808, 23.51], [3.063, 4.222, 23.995], [3.037, 5.171, 20.26], [8.324, 2.848, 21.422], [3.062, 9.469, 24.009], [4.817, 5.334, 23.715], [4.781, 7.779, 21.41], [8.311, 2.804, 23.514], [-0.438, 4.22, 23.995], [1.275, 7.724, 21.349], [3.001, 6.668, 21.735], [1.312, 0.082, 23.713], [8.344, 8.06, 21.439], [3.061, 8.095, 25.481], [-0.216, -0.132, 19.986], [6.558, 2.847, 25.468], [3.07, -0.05, 20.209], [4.811, 3.818, 19.935], [8.313, 1.554, 25.097], [1.312, 8.056, 23.525], [3.059, 2.85, 25.466], [-0.437, 9.468, 24.009], [1.903, 3.359, 16.113], [6.524, 4.0, 21.862], [1.402, 1.102, 19.87], [-0.244, 5.1, 19.722], [0.258, 5.607, 15.884], [6.564, 4.22, 23.999], [-0.438, 5.654, 25.526], [6.832, 6.772, 21.149], [3.063, 0.411, 25.526], [4.809, 2.81, 23.511], [4.81, 8.057, 23.526], [3.061, 3.909, 21.874], [8.301, 4.297, 19.935], [-0.437, 0.41, 25.527], [-0.435, 2.848, 25.466], [-0.682, 6.719, 21.084], [1.313, 6.801, 25.105], [0.345, 8.16, 16.129], [6.568, 5.654, 25.529], [8.312, 0.077, 23.718], [4.814, 0.082, 23.715], [1.353, 9.077, 19.882], [-0.404, 3.956, 21.844], [4.763, 1.094, 19.912], [-0.374, 9.223, 21.846], [8.314, 5.332, 23.711], [8.31, 8.054, 23.524], [3.062, 5.655, 25.525], [4.818, 2.486, 21.406], [6.561, 9.468, 24.011], [4.813, 1.558, 25.096], [4.266, 5.784, 15.671], [1.289, 2.519, 21.382], [-0.703, 1.475, 21.15], [4.715, 6.324, 20.019], [1.313, 1.558, 25.095], [6.521, 9.24, 21.858], [1.311, 5.334, 23.71], [1.35, 3.849, 19.934], [6.758, 1.49, 21.379], [6.431, -0.063, 20.086], [6.563, 0.409, 25.531], [8.314, 6.8, 25.105], [-0.437, 8.095, 25.481], [4.814, 6.803, 25.106], [3.076, 9.172, 21.851], [6.558, 8.094, 25.482], [8.268, 7.341, 12.848], [0.237, 5.774, 10.061], [4.595, 9.202, 17.384], [-0.303, 3.849, 17.886], [4.555, 9.451, 15.578], [-0.539, 2.917, 14.907], [9.509, 7.274, 16.585], [3.299, -0.3, 18.073], [7.891, 0.778, 15.956], [4.894, 3.206, 16.677], [1.408, 6.34, 19.823], [5.975, 9.942, 13.84], [4.64, 4.784, 17.187], [7.838, 4.51, 11.002], [8.452, 7.062, 10.214], [3.171, 4.882, 18.139], [8.335, 9.389, 19.892], [9.124, 5.285, 9.72], [8.412, 8.632, 17.023], [8.147, 0.004, 17.444], [1.704, -0.091, 14.264], [6.053, 6.623, 13.994], [8.35, 6.552, 15.29], [0.319, 3.895, 16.224], [8.971, 2.56, 12.534], [4.797, 9.083, 19.904], [6.338, 9.69, 17.865], [4.272, 7.562, 17.662], [7.53, 1.123, 18.738]]}, "run_times": ["melt and quench of 2 cells with the learned potential PET-MAD, 64 runs (172 atoms): 2,298 to 9,386 s each on 4 vCPUs (AMD EPYC, Intel Xeon).", "r²SCAN relaxation, 128 runs (172 atoms): 112 to 1,208 s each on 16 vCPUs (AMD EPYC, Intel Xeon).", "HSE06 single point, 4 runs (172 atoms): 526 to 946 s each on 16 vCPUs (AMD EPYC, Intel Xeon)."]}